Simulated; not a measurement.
{"material": "Pm-3m MgAu(110) on Pnma SrRuO₃(100)", "family": "joints between two conductors", "design": {"substrate": "SrRuO3", "film": "MgAu", "fit": 1}, "method": "One abrupt interface between two stoichiometric slabs in vacuum, at 0 K, with the film strained to the substrate. Each crystal was relaxed beforehand in r²SCAN+rVV10 in VASP. The learned potential PET-MAD ranked its faces and endings, and with D3 chose the arrangement, and but for a ferromagnet set the film's thinning and inner displacements and each slab's far face, which DFT holds as they are. r²SCAN+rVV10 in our DFT code (PAW, 480 eV, dipole correction) relaxed up to 6 Å on each side of the interface, and the same atoms of each slab alone, for up to three pairs of endings. The values are those of the pair with the highest work of separation less what its two cuts cost in the potential.", "check_against_measurements": {"summary": "The works were compared with published values for 30 pairs. The 6 pairs of solid elements, whose values rest on estimated surface energies, were 0.27 J/m² off (root mean square), but the 24 of a metal on a carbide, nitride or boride, mostly measured as liquid drops and then raised by 28% (the median by which the solid metals' calculated surface energies exceed their liquids' measured surface tensions), were 1.3 J/m² too high on average, and their differences hardly beat predicting none (1.15 against 1.26 J/m²). The work functions of 41 faces, nearly all of elements, were 0.31 eV off, and 0.11 eV too low on average. Works between other compounds, and the distance, are unchecked. About a fifth of the library was added after this comparison: most of its magnets, ordered alloys and semimetals, every crystal of over 24 atoms, and those with Pr, Nd or a noble gas.", "properties": {"work of separation": {"bar": "missed, with an error in a change of 1.18 J/m², against a bar of 0.45 and 1.44 for predicting no change", "least_change_taken_as_resolved": "1.45 J/m²"}, "contact potential": {"bar": "missed, with an error in a change of 0.41 eV, against a bar of 0.30 and 0.82 for predicting no change", "least_change_taken_as_resolved": "0.45 eV"}}}, "known_limit": "Where a line on other endings gives only their values, their warnings weren't printed. Such an ending may have a field, charge in its bands, next to no gap or rearranged atoms, as about half of those in a test of junctions did.", "warnings": ["Nothing tests whether the two crystals would react, or whether this interface could be grown. Other faces, endings or oxygen contents can give very different values."], "substrate": {"formula": "SrRuO3", "space_group": "Pnma", "lattice_lengths_A": [5.531, 7.848, 5.568], "face": "(100)", "cells_in_the_ending": 1, "outer_planes_before_relaxing": "O, O at 0.3 Å, Sr₂Ru₂O₂ at 1.5 Å, O₂ at 2.8 Å", "bare_work_function_eV": 5.0}, "film": {"formula": "MgAu", "space_group": "Pm-3m", "lattice_lengths_A": [3.253, 3.253, 3.253], "face": "(110)", "cells_in_the_ending": 1, "outer_planes_before_relaxing": "MgAu, MgAu at 2.3 Å", "bare_work_function_eV": 4.22}, "fit": "3 cells of MgAu(110) on 1 of SrRuO₃(100), with [1-11] along [001], in 43.7 Å² and 80 atoms; the film is strained by −1.2% and −1.5% in the plane and +1.2% along its normal", "values": {"work_of_separation_J_per_m2": 2.1, "shortest_distance_across_A": 1.89, "contact_potential_eV": -0.78}, "standard_errors": {"work_of_separation_J_per_m2": 0.13, "contact_potential_eV": 0.04, "shortest_distance_across_A": 0.01}, "definitions": {"work_of_separation_J_per_m2": "The energy to part the interface into two relaxed slabs, with the film still strained.", "shortest_distance_across_A": "The shortest distance between an atom of the substrate and one of the film.", "contact_potential_eV": "The film's work function less the substrate's, on the bare faces that join.", "standard_errors": "Rough allowances for tied endings, a field in a slab or charge in r²SCAN's bands. They aren't statistical, and leave out the method's own error."}, "search": ["the learned potential PET-MAD, with D3's dispersion, relaxed 32 placings of 3 pairs of endings, and has a work of separation of 2.68 J/m² for this one", "SrRuO₃ ends, before relaxing and in one cell of its face, in O, O at 0.3 Å, Sr₂Ru₂O₂ at 1.5 Å, O₂ at 2.8 Å", "MgAu ends, before relaxing and in one cell of its face, in MgAu, MgAu at 2.3 Å", "in the search, ferromagnetic SrRuO₃ kept its bulk's structure throughout"], "other_endings": ["in the same DFT with SrRuO₃ ending in O₂, Sr₂Ru₂O₂ at 1.2 Å, O₂ at 2.4 Å, O₂ at 2.8 Å, which ranks 0.12 J/m² behind: contact potential −0.71 eV and work of separation 1.85 J/m²", "in the same DFT with SrRuO₃ ending in SrRu₂O₂, O₂ at 1.2 Å, O₂ at 1.6 Å, Sr₂Ru₂O₂ at 2.8 Å, which ranks 0.41 J/m² behind: contact potential +0.93 eV and work of separation 1.87 J/m²", "another pair of endings ties with the first, in this ranking or in the potential's alone, so its values could have come first"], "bonding": "shortest distance across 1.89 Å (Mg–O, the film's atom first); contacts within 1.17 times their covalent radii and 0.7 Å of both atoms' shortest: Mg–O 9.2 per nm² at 1.89–2.10 Å, Au–Ru 4.6 per nm² at 2.89–2.93 Å, Au–Sr 2.3 per nm² at 3.31 Å", "structure": {"cell_A": [[5.568, 0.0, 0.0], [0.0, 7.848, 0.0], [0.0, 0.0, 38.4]], "symbols": "O O Sr O Ru Ru O Sr O O O O Sr O Ru Ru O Sr O O O O Sr O Ru Ru O Sr O O O O Sr O Ru Ru O Sr O O O O Sr O Ru Ru O Sr O O Mg Au Mg Au Mg Au Mg Au Mg Au Mg Au Mg Au Mg Au Mg Au Mg Au Mg Au Mg Au Mg Au Mg Au Mg Au", "substrate_atoms": 50, "positions_from_the_learned_potential_A": [[4.01, 0.23, 6.74], [1.23, 4.15, 7.07], [5.55, 1.96, 8.16], [3.09, 5.89, 8.27], [2.78, 0.0, 8.29], [2.78, 3.92, 8.29], [2.48, 1.96, 8.31], [0.02, 5.89, 8.41], [4.34, 3.7, 9.51], [4.34, 0.23, 9.51], [1.55, 4.15, 9.83], [1.55, 7.62, 9.83], [2.8, 1.96, 10.93], [5.26, 5.89, 11.03], [0.0, 0.0, 11.05], [0.0, 3.92, 11.05], [0.31, 1.96, 11.07], [2.77, 5.89, 11.18], [4.01, 3.7, 12.27], [4.01, 0.23, 12.27], [1.23, 4.15, 12.6], [1.23, 7.62, 12.6], [5.55, 1.96, 13.69], [3.09, 5.89, 13.8], [2.78, 0.0, 13.82], [2.78, 3.92, 13.82], [2.48, 1.96, 13.84], [0.02, 5.89, 13.94], [4.34, 3.7, 15.04], [4.34, 0.23, 15.04], [1.55, 4.15, 15.36], [1.55, 7.62, 15.36], [2.8, 1.96, 16.46], [5.26, 5.89, 16.56], [0.0, 0.0, 16.58], [0.0, 3.92, 16.58], [0.31, 1.96, 16.6], [2.77, 5.89, 16.71], [4.01, 3.7, 17.8], [4.01, 0.23, 17.8], [1.23, 4.15, 18.13], [1.23, 7.62, 18.13], [5.55, 1.96, 19.23], [3.09, 5.89, 19.33], [2.78, 0.0, 19.35], [2.78, 3.92, 19.35], [2.48, 1.96, 19.37], [0.02, 5.89, 19.47], [4.34, 3.7, 20.57], [1.55, 7.62, 20.89], [0.83, 0.75, 31.66], [3.62, 0.75, 31.47], [2.69, 2.06, 29.25], [1.76, 7.29, 29.26], [0.84, 0.75, 26.94], [3.62, 0.75, 26.94], [2.73, 2.07, 24.57], [1.78, 7.26, 24.64], [1.09, 0.83, 22.39], [4.0, 0.59, 22.06], [2.69, 5.98, 31.66], [5.48, 5.98, 31.47], [4.55, 7.29, 29.25], [3.62, 4.67, 29.26], [2.69, 5.98, 26.94], [5.48, 5.98, 26.94], [4.52, 7.37, 24.65], [3.59, 4.72, 24.63], [2.71, 6.04, 21.48], [5.37, 5.94, 22.61], [4.55, 3.36, 31.66], [1.76, 3.36, 31.47], [0.84, 4.67, 29.25], [5.48, 2.06, 29.26], [4.55, 3.37, 26.94], [1.77, 3.37, 26.94], [0.87, 4.64, 24.65], [5.53, 2.06, 24.58], [4.42, 3.31, 22.38], [1.63, 3.61, 22.15]], "relaxed_positions_A": [[4.01, 0.23, 6.74], [1.23, 4.15, 7.07], [5.55, 1.96, 8.16], [3.09, 5.89, 8.27], [2.78, 0.0, 8.29], [2.78, 3.92, 8.29], [2.48, 1.96, 8.31], [0.02, 5.89, 8.41], [4.34, 3.7, 9.51], [4.34, 0.23, 9.51], [1.55, 4.15, 9.83], [1.55, 7.62, 9.83], [2.8, 1.96, 10.93], [5.26, 5.89, 11.03], [0.0, 0.0, 11.05], [0.0, 3.92, 11.05], [0.31, 1.96, 11.07], [2.77, 5.89, 11.18], [4.01, 3.7, 12.27], [4.01, 0.23, 12.27], [1.23, 4.15, 12.6], [1.23, 7.62, 12.6], [5.55, 1.96, 13.69], [3.09, 5.89, 13.8], [2.78, 0.0, 13.82], [2.78, 3.92, 13.82], [2.48, 1.96, 13.84], [0.02, 5.89, 13.94], [4.39, 3.72, 14.99], [4.29, 0.23, 15.08], [1.59, 4.14, 15.38], [1.53, 7.61, 15.32], [2.82, 1.92, 16.5], [5.29, 5.89, 16.58], [0.03, 0.01, 16.59], [-0.0, 3.94, 16.6], [0.29, 1.98, 16.59], [2.76, 5.88, 16.73], [3.95, 3.78, 17.7], [4.2, 0.17, 17.98], [1.19, 4.13, 18.2], [1.37, 7.63, 17.98], [5.56, 1.98, 19.12], [2.98, 5.92, 19.56], [2.78, 0.09, 19.46], [2.77, 3.89, 19.46], [2.52, 1.98, 19.27], [-0.09, 5.94, 19.25], [4.49, 3.8, 20.33], [1.23, 7.6, 20.69], [0.78, 0.79, 31.57], [3.56, 0.8, 31.39], [2.64, 2.1, 29.16], [1.71, 7.34, 29.17], [0.78, 0.8, 26.85], [3.57, 0.8, 26.85], [2.67, 2.11, 24.49], [1.72, 7.29, 24.46], [1.13, 0.91, 22.2], [3.93, 0.63, 22.06], [2.64, 6.03, 31.57], [5.42, 6.03, 31.39], [4.49, 7.34, 29.16], [3.57, 4.72, 29.17], [2.64, 6.03, 26.85], [5.42, 6.03, 26.85], [4.46, 7.4, 24.6], [3.48, 4.77, 24.44], [2.49, 6.15, 21.53], [5.33, 5.98, 22.56], [4.49, 3.41, 31.57], [1.71, 3.41, 31.39], [0.78, 4.72, 29.16], [5.42, 2.11, 29.17], [4.5, 3.41, 26.85], [1.71, 3.41, 26.85], [0.76, 4.65, 24.61], [5.45, 2.09, 24.33], [4.32, 3.37, 22.16], [1.6, 3.64, 22.14]], "largest_force_eV_per_A": 0.074}, "run_times": ["structure search with the learned potential PET-MAD and D3 (80 atoms): 151 s on 16 vCPUs (AMD EPYC).", "r²SCAN+rVV10 relaxation of a slab in our DFT code, 8 runs (30 to 80 atoms): 17 to 2,711 s each on 16 vCPUs (AMD EPYC, Intel Xeon).", "r²SCAN+rVV10 single point of a slab in our DFT code, 7 runs (30 to 80 atoms): 58 to 727 s each on 16 vCPUs (AMD EPYC, Intel Xeon)."]}